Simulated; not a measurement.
{"formula": "C4H12Cl2FeO4", "space_group": "P2_1/c", "property": "phonon spectrum", "method": {"name": "harmonic phonons by finite displacements in r²SCAN+rVV10", "program": "The DFT code for the forces and phonopy 4.13 for the interpolation, with our own scripts for the force constants and sums", "known_error": "In our tests of r²SCAN on magnetic insulators, mostly with a U, the highest optical frequency at Γ, without any longitudinal shift, was typically 1% from the measured one and at worst 35% (17 crystals), and the entropy, which lacks the spins' part, up to 22% too low (4)."}, "notes": ["The force constants are from frozen waves at 8 distinct wavevectors, on a superlattice that is at least 13 Å across.", "The LO–TO splitting is from Born charges and ε∞ found by perturbation theory with PBEsol+U, on the crystal as relaxed in PBEsol+U, with a U of 3.5 eV on Fe, so the longitudinal modes and the highest frequency are less sure than the rest.", "The optical frequencies at Γ are without the shift of the longitudinal modes.", "The sums over the modes are given whether or not the crystal survives to each temperature, and leave out anharmonicity, thermal expansion and the spins' part.", "An instability between the calculated wavevectors could be missed, as could a weak one to a uniform strain.", "The Debye temperature is that of a Debye spectrum with the same mean frequency, and can lie far from the usual one, which rests on the sound waves.", "The dispersion's lines are in the reciprocal axes of the conventional cell, and run from Γ up to the wave that doubles the primitive cell. A point with * is interpolated, which is least sure for the lowest branches, and can make a real mode imaginary. At ζ = 0 the longitudinal modes have their shift for that direction. Only the lowest and the highest modes are listed, and … stands for the rest.", "Wavevectors q are in the reciprocal axes of the conventional cell.", "The remaining notes are on the crystal's structure and ground state.", "Without a U, the gap in r²SCAN+rVV10 of a compound with moments on an open d shell can be several times too narrow.", "r²SCAN+rVV10 can choose the wrong magnetic order, or give one to a crystal that really has none."], "values": {"has_imaginary_modes": false, "highest_frequency_cm-1": 3506, "optical_frequencies_at_gamma_cm-1": [61, 67, 81, 87, 87, 92, 100, 106, 107, 108, 116, 120, 124, 131, 132, 134, 147, 148, 150, 159, 163, 177, 178, 188, 189, 195, 204, 206, 206, 214, 217, 221, 240, 243, 261, 299, 300, 319, 325, 354, 368, 416, 416, 436, 438, 467, 467, 477, 482, 513, 516, 533, 546, 605, 605, 652, 661, 661, 665, 704, 710, 721, 723, 831, 834, 851, 854, 859, 861, 898, 899, 1012, 1018, 1051, 1054, 1071, 1072, 1072, 1076, 1110, 1113, 1139, 1144, 1229, 1234, 1264, 1269, 1316, 1321, 1326, 1327, 1341, 1347, 1375, 1377, 1385, 1388, 1403, 1409, 1455, 1456, 1459, 1461, 1471, 1473, 1473, 1480, 1612, 1617, 1634, 1638, 3014, 3014, 3016, 3017, 3036, 3037, 3038, 3038, 3134, 3134, 3134, 3134, 3140, 3140, 3140, 3140, 3389, 3393, 3397, 3408, 3419, 3441, 3448, 3462], "highest_longitudinal_frequency_at_gamma_cm-1": 3506, "frequencies_at_zone_boundary_cm-1": {"q = (0, 0, 1/2)": [37, 37, 60, 60, 66, 66, 86, 86, 95, 95, 104, 104, 112, 112, 123, 123, 133, 133, 136, 136, 149, 149, 166, 166, 177, 177, 187, 187, 209, 209, 211, 211, 213, 213, 229, 229, 250, 250, 302, 302, 323, 323, 359, 359, 421, 421, 437, 437, 466, 466, 481, 481, 521, 521, 533, 533, 601, 601, 657, 657, 680, 680, 712, 712, 718, 718, 833, 833, 852, 852, 860, 860, 899, 899, 1015, 1015, 1053, 1053, 1070, 1070, 1077, 1077, 1112, 1112, 1142, 1142, 1231, 1231, 1267, 1267, 1318, 1318, 1327, 1327, 1344, 1344, 1377, 1377, 1387, 1387, 1407, 1407, 1457, 1457, 1460, 1460, 1470, 1470, 1477, 1477, 1616, 1616, 1636, 1636, 3014, 3014, 3017, 3017, 3037, 3037, 3038, 3038, 3134, 3134, 3134, 3134, 3140, 3140, 3140, 3140, 3394, 3394, 3409, 3409, 3430, 3430, 3455, 3455], "q = (1/2, 0, 0)": [38, 49, 53, 69, 72, 73, 73, 80, 82, 97, 103, 106, 118, 120, 122, 126, 129, 130, 139, 149, 149, 153, 157, 171, 173, 183, 187, 188, 199, 201, 203, 203, 216, 221, 227, 243, 250, 262, 293, 299, 313, 319, 356, 373, 419, 419, 435, 440, 467, 468, 479, 485, 513, 521, 530, 542, 598, 604, 653, 656, 670, 693, 706, 710, 722, 723, 829, 834, 850, 854, 864, 870, 897, 898, 1011, 1018, 1051, 1053, 1072, 1073, 1073, 1074, 1108, 1112, 1140, 1144, 1229, 1232, 1264, 1269, 1316, 1320, 1323, 1327, 1342, 1348, 1375, 1378, 1387, 1388, 1404, 1410, 1456, 1457, 1459, 1460, 1470, 1472, 1473, 1480, 1613, 1618, 1634, 1639, 3014, 3014, 3017, 3017, 3036, 3037, 3038, 3039, 3134, 3134, 3134, 3134, 3140, 3140, 3140, 3140, 3392, 3395, 3397, 3407, 3419, 3437, 3448, 3460], "q = (0, 1/2, 0)": [38, 38, 48, 48, 72, 72, 85, 85, 95, 95, 105, 105, 115, 115, 121, 121, 134, 134, 138, 138, 150, 150, 166, 166, 176, 176, 179, 179, 192, 192, 210, 210, 221, 221, 228, 228, 271, 271, 300, 300, 325, 325, 361, 361, 416, 416, 437, 437, 467, 467, 479, 479, 514, 514, 542, 542, 605, 605, 657, 657, 662, 662, 706, 706, 724, 724, 833, 833, 852, 852, 860, 860, 899, 899, 1015, 1015, 1054, 1054, 1071, 1071, 1077, 1077, 1112, 1112, 1142, 1142, 1231, 1231, 1266, 1266, 1319, 1319, 1326, 1326, 1344, 1344, 1377, 1377, 1386, 1386, 1406, 1406, 1457, 1457, 1458, 1458, 1473, 1473, 1477, 1477, 1615, 1615, 1636, 1636, 3015, 3015, 3017, 3017, 3037, 3037, 3038, 3038, 3134, 3134, 3134, 3134, 3140, 3140, 3140, 3140, 3391, 3391, 3404, 3404, 3424, 3424, 3483, 3483], "q = (0, 1/2, 1/2)": [42, 42, 44, 44, 74, 74, 86, 86, 98, 98, 107, 107, 118, 118, 124, 124, 129, 129, 135, 135, 149, 149, 156, 156, 182, 182, 184, 184, 194, 194, 211, 211, 217, 217, 244, 244, 248, 248, 302, 302, 323, 323, 359, 359, 421, 421, 437, 437, 467, 467, 481, 481, 524, 524, 530, 530, 602, 602, 658, 658, 675, 675, 713, 713, 720, 720, 833, 833, 852, 852, 860, 860, 899, 899, 1016, 1016, 1053, 1053, 1072, 1072, 1076, 1076, 1111, 1111, 1142, 1142, 1231, 1231, 1266, 1266, 1319, 1319, 1327, 1327, 1343, 1343, 1376, 1376, 1387, 1387, 1407, 1407, 1458, 1458, 1458, 1458, 1472, 1472, 1475, 1475, 1616, 1616, 1636, 1636, 3014, 3014, 3017, 3017, 3037, 3037, 3038, 3038, 3134, 3134, 3134, 3134, 3140, 3140, 3140, 3140, 3395, 3395, 3402, 3402, 3423, 3423, 3472, 3472], "q = (1/2, 0, 1/2)": [48, 48, 63, 63, 74, 74, 78, 78, 97, 97, 102, 102, 109, 109, 126, 126, 129, 129, 139, 139, 155, 155, 162, 162, 178, 178, 190, 190, 203, 203, 211, 211, 225, 225, 232, 232, 251, 251, 294, 294, 315, 315, 366, 366, 417, 417, 438, 438, 468, 468, 481, 481, 522, 522, 533, 533, 605, 605, 652, 652, 669, 669, 711, 711, 717, 717, 831, 831, 852, 852, 867, 867, 898, 898, 1016, 1016, 1052, 1052, 1070, 1070, 1075, 1075, 1110, 1110, 1142, 1142, 1231, 1231, 1266, 1266, 1317, 1317, 1327, 1327, 1344, 1344, 1377, 1377, 1387, 1387, 1406, 1406, 1456, 1456, 1460, 1460, 1471, 1471, 1478, 1478, 1617, 1617, 1637, 1637, 3014, 3014, 3017, 3017, 3036, 3036, 3039, 3039, 3134, 3134, 3134, 3134, 3140, 3140, 3140, 3140, 3394, 3394, 3408, 3408, 3428, 3428, 3454, 3454], "q = (1/2, 1/2, 0)": [50, 50, 62, 62, 71, 71, 84, 84, 94, 94, 103, 103, 105, 105, 127, 127, 133, 133, 142, 142, 152, 152, 165, 165, 175, 175, 186, 186, 196, 196, 207, 207, 216, 216, 237, 237, 262, 262, 297, 297, 316, 316, 364, 364, 419, 419, 437, 437, 467, 467, 482, 482, 518, 518, 536, 536, 602, 602, 653, 653, 681, 681, 708, 708, 724, 724, 831, 831, 851, 851, 866, 866, 897, 897, 1015, 1015, 1053, 1053, 1072, 1072, 1074, 1074, 1110, 1110, 1142, 1142, 1231, 1231, 1266, 1266, 1318, 1318, 1325, 1325, 1345, 1345, 1377, 1377, 1387, 1387, 1407, 1407, 1457, 1457, 1459, 1459, 1472, 1472, 1476, 1476, 1615, 1615, 1636, 1636, 3014, 3014, 3017, 3017, 3037, 3037, 3038, 3038, 3134, 3134, 3134, 3134, 3140, 3140, 3140, 3140, 3393, 3393, 3404, 3404, 3424, 3424, 3463, 3463], "q = (1/2, 1/2, 1/2)": [54, 54, 57, 57, 69, 69, 82, 82, 97, 97, 100, 100, 113, 113, 131, 131, 133, 133, 137, 137, 152, 152, 159, 159, 174, 174, 193, 193, 198, 198, 208, 208, 224, 224, 242, 242, 253, 253, 294, 294, 316, 316, 366, 366, 417, 417, 438, 438, 468, 468, 480, 480, 526, 526, 532, 532, 607, 607, 652, 652, 668, 668, 712, 712, 718, 718, 831, 831, 852, 852, 866, 866, 898, 898, 1016, 1016, 1052, 1052, 1072, 1072, 1074, 1074, 1110, 1110, 1142, 1142, 1231, 1231, 1266, 1266, 1318, 1318, 1326, 1326, 1345, 1345, 1377, 1377, 1388, 1388, 1406, 1406, 1457, 1457, 1458, 1458, 1473, 1473, 1477, 1477, 1616, 1616, 1636, 1636, 3014, 3014, 3017, 3017, 3037, 3037, 3039, 3039, 3134, 3134, 3134, 3134, 3140, 3140, 3140, 3140, 3397, 3397, 3402, 3402, 3423, 3423, 3464, 3464]}, "dispersion_cm-1": {"(ζ, 0, 0)": {"ζ = 0": [0, 0, 0, 61, 67, 81, 87, 87, 92, 100, 106, 107, 109, 117, 120, 124, 131, 132, "…", 3408, 3419, 3441, 3448, 3463], "ζ = 1/4*": [26, 30, 52, 58, 66, 68, 84, 85, 94, 100, 102, 110, 111, 119, 121, "…", 3408, 3419, 3439, 3448, 3461], "ζ = 1/2": [38, 49, 53, 69, 72, 73, 73, 79, 82, 97, 103, 106, 118, 120, 122, "…", 3407, 3419, 3437, 3448, 3460]}, "(0, ζ, 0)": {"ζ = 0": [0, 0, 0, 62, 67, 81, 87, 87, 92, 100, 106, 107, 108, 116, 120, 124, 131, "…", 3408, 3419, 3441, 3462, 3506], "ζ = 1/4*": [19, 26, 42, 54, 62, 83, 84, 87, 94, 98, 103, 105, 112, 118, 119, "…", 3407, 3420, 3434, 3469, 3499], "ζ = 1/2": [38, 38, 48, 48, 72, 72, 85, 85, 95, 95, 105, 105, 115, 115, 121, 121, 134, 134, 138, 138, 150, 150, 165, 165, 176, 176, 179, 179, 192, 192, "…", 3140, 3140, 3391, 3391, 3404, 3404, 3424, 3424, 3483, 3483]}, "(0, 0, ζ)": {"ζ = 0": [0, 0, 0, 61, 67, 81, 87, 87, 92, 100, 106, 107, 112, 119, 120, 124, 131, 132, "…", 3417, 3419, 3441, 3448, 3464], "ζ = 1/4*": [20, 30, 41, 54, 68, 78, 83, 91, 94, 98, 103, 107, 112, 118, 119, "…", 3411, 3424, 3437, 3450, 3461], "ζ = 1/2": [37, 37, 60, 60, 66, 66, 86, 86, 95, 95, 104, 104, 112, 112, 123, 123, 133, 133, 136, 136, 149, 149, 166, 166, 177, 177, 187, 187, 209, 209, "…", 3140, 3140, 3394, 3394, 3409, 3409, 3430, 3430, 3455, 3455]}}, "density_of_states": {"bin_width_cm-1": 200, "percent_of_modes": [21, 11, 9, 7, 6, 9, 10, 7, 3, 0, 0, 0, 0, 0, 0, 12, 2, 4]}, "mean_frequency_cm-1": 1130, "mean_frequency_by_element_cm-1": {"Fe": 181, "H": 1690, "C": 833, "O": 476, "Cl": 149}, "debye_temperature_of_the_mean_frequency_K": 2168, "widest_gap_cm-1": 1375, "branch_groups": [{"branches": 38, "range_cm-1": [0, 284], "kinetic_energy_percent": {"O": 31, "Cl": 31, "C": 16, "Fe": 14}}, {"branches": 2, "range_cm-1": [293, 302], "kinetic_energy_percent": {"H": 39, "C": 29, "O": 29}}, {"branches": 2, "range_cm-1": [313, 330], "kinetic_energy_percent": {"H": 39, "C": 32, "O": 27}}, {"branches": 2, "range_cm-1": [354, 373], "kinetic_energy_percent": {"O": 84}}, {"branches": 2, "range_cm-1": [416, 422], "kinetic_energy_percent": {"O": 63, "Fe": 29}}, {"branches": 2, "range_cm-1": [435, 440], "kinetic_energy_percent": {"O": 43, "H": 39, "C": 17}}, {"branches": 2, "range_cm-1": [466, 468], "kinetic_energy_percent": {"O": 45, "C": 35, "H": 19}}, {"branches": 2, "range_cm-1": [477, 485], "kinetic_energy_percent": {"C": 58, "H": 34}}, {"branches": 4, "range_cm-1": [513, 553], "kinetic_energy_percent": {"H": 97}}, {"branches": 2, "range_cm-1": [598, 607], "kinetic_energy_percent": {"H": 61, "O": 21, "C": 19}}, {"branches": 4, "range_cm-1": [652, 695], "kinetic_energy_percent": {"H": 92}}, {"branches": 4, "range_cm-1": [704, 724], "kinetic_energy_percent": {"H": 95}}, {"branches": 2, "range_cm-1": [829, 834], "kinetic_energy_percent": {"C": 54, "O": 26, "H": 20}}, {"branches": 4, "range_cm-1": [850, 873], "kinetic_energy_percent": {"H": 36, "C": 36, "O": 28}}, {"branches": 2, "range_cm-1": [897, 900], "kinetic_energy_percent": {"C": 44, "H": 36, "O": 20}}, {"branches": 2, "range_cm-1": [1011, 1018], "kinetic_energy_percent": {"C": 53, "H": 40}}, {"branches": 2, "range_cm-1": [1051, 1055], "kinetic_energy_percent": {"C": 52, "H": 40}}, {"branches": 4, "range_cm-1": [1070, 1080], "kinetic_energy_percent": {"C": 52, "O": 28, "H": 20}}, {"branches": 2, "range_cm-1": [1108, 1115], "kinetic_energy_percent": {"C": 54, "H": 34, "O": 12}}, {"branches": 2, "range_cm-1": [1139, 1144], "kinetic_energy_percent": {"C": 53, "H": 40}}, {"branches": 2, "range_cm-1": [1229, 1234], "kinetic_energy_percent": {"H": 94}}, {"branches": 2, "range_cm-1": [1264, 1270], "kinetic_energy_percent": {"H": 84, "C": 11}}, {"branches": 4, "range_cm-1": [1316, 1328], "kinetic_energy_percent": {"H": 80, "O": 11}}, {"branches": 2, "range_cm-1": [1341, 1348], "kinetic_energy_percent": {"H": 83, "C": 13}}, {"branches": 2, "range_cm-1": [1375, 1378], "kinetic_energy_percent": {"H": 77, "C": 22}}, {"branches": 2, "range_cm-1": [1385, 1388], "kinetic_energy_percent": {"H": 77, "C": 22}}, {"branches": 2, "range_cm-1": [1403, 1410], "kinetic_energy_percent": {"H": 71, "C": 28}}, {"branches": 4, "range_cm-1": [1455, 1461], "kinetic_energy_percent": {"H": 93}}, {"branches": 4, "range_cm-1": [1470, 1480], "kinetic_energy_percent": {"H": 92}}, {"branches": 2, "range_cm-1": [1612, 1621], "kinetic_energy_percent": {"H": 93}}, {"branches": 2, "range_cm-1": [1634, 1639], "kinetic_energy_percent": {"H": 93}}, {"branches": 4, "range_cm-1": [3014, 3017], "kinetic_energy_percent": {"H": 94}}, {"branches": 4, "range_cm-1": [3036, 3039], "kinetic_energy_percent": {"H": 94}}, {"branches": 8, "range_cm-1": [3134, 3140], "kinetic_energy_percent": {"H": 91}}, {"branches": 6, "range_cm-1": [3389, 3441], "kinetic_energy_percent": {"H": 95}}, {"branches": 2, "range_cm-1": [3448, 3506], "kinetic_energy_percent": {"H": 93}}], "zero_point_energy_meV_per_atom": 210.2, "vibrational_free_energy_meV_per_atom": {"50 K": 210, "100 K": 209, "200 K": 202, "298 K": 192, "600 K": 138, "1000 K": 29}, "vibrational_entropy_J_per_K_mol_atoms": {"50 K": 1.3, "100 K": 3.9, "200 K": 8.5, "298 K": 12.3, "600 K": 21.5, "1000 K": 30.5}, "isochoric_heat_capacity_J_per_K_mol_atoms": {"50 K": 2.4, "100 K": 5.1, "200 K": 8.3, "298 K": 10.7, "600 K": 15.8, "1000 K": 19.3}, "isochoric_specific_heat_at_298_K_J_per_g_K": 0.979, "mean_on_site_force_constant_N_per_m": {"Fe": 148, "H": 239, "C": 820, "O": 500, "Cl": 57}, "rms_displacement_along_one_axis_at_298_K_Å": {"Fe": 0.127, "H": 0.211, "C": 0.153, "O": 0.155, "Cl": 0.148}, "rms_displacement_along_one_axis_at_0_K_Å": {"Fe": 0.051, "H": 0.141, "C": 0.07, "O": 0.073, "Cl": 0.064}, "rms_displacement_by_axis_at_298_K_Å": {"Fe": {"a": 0.123, "b": 0.117, "c": 0.126}, "H": {"a": 0.208, "b": 0.204, "c": 0.208}, "C": {"a": 0.135, "b": 0.155, "c": 0.158}, "O": {"a": 0.15, "b": 0.151, "c": 0.145}, "Cl": {"a": 0.156, "b": 0.117, "c": 0.146}}}, "structure": {"cell": {"a": 6.777, "b": 9.263, "c": 7.947, "beta": 118.72}, "sites": [["Fe", "2a", 0, 0, 0], ["H", "4e", 0.0634, 0.0891, 0.3435], ["H", "4e", 0.1084, 0.5774, 0.858], ["H", "4e", 0.2642, 0.2073, 0.8661], ["H", "4e", 0.3294, 0.5143, 0.223], ["H", "4e", 0.4726, 0.6218, 0.7541], ["H", "4e", 0.4485, 0.704, 0.4487], ["C", "4e", 0.4082, 0.1384, 0.9515], ["C", "4e", 0.4711, 0.0516, 0.8241], ["O", "4e", 0.1178, 0.0106, 0.2935], ["O", "4e", 0.3449, 0.0439, 0.0615], ["Cl", "4e", 0.0638, 0.7389, 0.0274]], "relaxed_in": "r²SCAN+rVV10", "starting_structure": "a measured one from the Crystallography Open Database"}, "ground_state": {"method": "r²SCAN+rVV10", "program": "dft", "energy_above_hull_meV_per_atom": 125, "magnetic_order": "antiferromagnetic"}, "notes_on_the_results": {"notes": ["The zone's boundary is listed only where a wave doubles the cell. The softest mode there has 29% of its kinetic energy on Cl, 22% on C, 21% on O and 21% on Fe, and moves the atoms mostly along a. H moves furthest.", "The forces are those of its calculated antiferromagnetic order at 0 K."]}, "run_times": {"this_property": ["r²SCAN+rVV10 single point, 322 runs (spin-polarised): from 43 s (46 atoms, 64 k-points) to 5.0 min (92 atoms, 32 k-points) on 16 vCPUs (AMD EPYC), summing to 14 h.", "PBEsol+U single point, 2 runs (46 atoms, 24 k-points, spin-polarised): 12 to 17 s each on 16 vCPUs (AMD EPYC).", "PBEsol+U search for the lowest filling of the orbitals (46 atoms, 8 k-points, spin-polarised, light settings): 62 s on 4 vCPUs (AMD EPYC).", "PBEsol+U relaxation, 3 runs (46 atoms, spin-polarised): from 14 s (20 k-points, 2 steps) to 76 s (24 k-points, 12 steps) on 16 vCPUs (AMD EPYC), summing to 2.2 min.", "PBEsol+U single point with band energies, 2 runs (46 atoms, 80 k-points, spin-polarised): 38 s (bands at 44 k-points) and 39 s (bands at 106 k-points) on 16 vCPUs (AMD EPYC).", "PBEsol+U DFPT permittivity and Born charges with their ground state (46 atoms, 20 k-points, further k-points of its own for the field's response, spin-polarised): 3.6 min on 16 vCPUs (AMD EPYC).", "phonopy, phonon spectrum and thermal properties from given force constants (46 atoms): 15 s on 4 vCPUs (AMD EPYC).", "phonopy, phonon density of states from given force constants (46 atoms): 5 s on 4 vCPUs (AMD EPYC).", "phonopy, phonon dispersion from given force constants (46 atoms): 3 s on 4 vCPUs (AMD EPYC).", "Together these used 222 vCPU-hours."]}}